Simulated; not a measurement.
{"material": "amorphous SiO₂/largely crystalline HfO₂ with an oxide layer of 75% Sn and 25% Ag", "family": "dipole layers between amorphous silica and largely crystalline hafnia", "design": {"dopant": "Sn", "codopant": "Ag", "share": 25}, "added_cations_1e14_per_cm2": {"Ag": 1.81, "Sn": 5.44}, "method": "Learned potentials made this structure. NEP89 quenched the two films, and PET-MAD relaxed them, and then, with every mass set to 25 u, melted the middle of the stack at 5000 K, held it at 3200 K for 4.5 ps, cooled it to 1400 K in 9 ps and then to 100 K, and relaxed it. r²SCAN at 500 eV (PAW, Γ point, dipole correction) then relaxed it for up to 12 steps, towards 0.12 eV/Å. Atoms tagged 0 stayed where the potentials put them, and those tagged 2 moved as one body. The undoped stacks' and crystalline oxides' values were calculated beforehand in the DFT code, with the same PAW files. A threshold shift is the vacuum step of a blank, which is the same stack with a layer of HfO₂, less this stack's.", "check_against_measurements": "This method missed its check: for six elements, differences between mean shifts were 0.32 V off, where 0.25 was allowed and predicting no change gives 0.44. That supports a large change's direction, and not its size. The other quantities are unchecked. No measured shift was compared for Ag. No measured shift was compared for Sn.", "limits": "There is no silicon channel, gate metal or fixed charge, and the layer was put at the interface by hand. The potentials have no explicit long-range electrostatics. PET-MAD's energies favour large dipoles more than r²SCAN's do, so it probably exaggerates differences between layers. The slab's free faces can set its gap. The melt's height is fixed by an assumed volume for each oxide, which the added thickness mostly repeats.", "note": "This is one small glass. Its step scatters from glass to glass by 0.6 to 1.2 V, depending on the layer, so only the mean of many is a prediction. A state's shares are as the DFT code divides it among the atoms, and another division would give other shares.", "zero_of_the_shifts": "The blank only adds HfO₂ to HfO₂, which should shift nothing, yet its vacuum step lies 0.26 ± 0.05 V from that of the stack with no layer, for an unknown cause. So the zero of these shifts is unsure by about that much, and those from the blank were mostly more negative than the measured ones. This layer's mean shift is negative from the blank and positive from the stack with no layer, so the calculation doesn't show which way it moves a threshold.", "threshold_shift_of_all_cells_V": {"mean": -0.268, "standard_error": 0.071, "cells": 116, "mean_from_the_stack_with_no_layer": 0.018}, "r2SCAN": {"vacuum_step_hafnia_less_silica_eV": -1.622, "slab_gap_eV": 1.63, "highest_filled_state_shares": {"O": 0.44, "Si": 0.02, "Hf": 0.0, "Sn": 0.0, "Ag": 0.53}, "lowest_empty_state_shares": {"O": 0.58, "Si": 0.02, "Hf": 0.07, "Sn": 0.31, "Ag": 0.01}, "threshold_shift_V": -0.053, "largest_force_left_eV_per_angstrom": 2.491, "dopants": {"Ag": {"effective_coordination_number": 4.22, "oxygen_bond_angstrom": 2.376, "share_of_its_oxygens_on_Si": 0.86, "share_of_its_oxygens_on_Hf": 0.14}, "Sn": {"effective_coordination_number": 5.07, "oxygen_bond_angstrom": 2.041, "share_of_its_oxygens_on_Si": 0.32, "share_of_its_oxygens_on_Hf": 0.71}}, "Si_O_Si_bridges": 42, "oxygens_on_one_Si": 12, "O_O_bonds": 0}, "structure_from_the_learned_potentials": {"cell_angstrom": [10.5, 10.5, 29.0], "elements": "O O O Si O O O Si Si Si O O O O Si O O O O O O O O O O Si Si O O O Si Si O Si O O Si O O O Si Si Si O Si O O Si O O O O O O O O Si O Si O O Si Si O Si O Si Si O Si O O O Hf O O Hf O O Hf O O O Hf O O Hf Hf Hf O O Hf Hf O O O Hf Hf O O O O O O O Hf O Hf Hf Hf O O O O O O O Hf O O Hf O O Hf O Hf O O O Hf Hf O Hf O O O O O O O O Hf Hf O Sn Sn O O O O Ag O O O O Sn Ag O O Sn O O O Sn Sn", "tags": "100111011010110110000010100110101110001000001010011100100010110000110111221221111112122221112211212222122111121212221111221121111111212112222121111111111111111111111", "positions_angstrom": [[5.254, 9.144, 11.558], [8.244, 7.063, 5.029], [1.873, 1.411, 6.848], [2.236, 5.003, 10.896], [6.682, 10.447, 14.428], [2.48, 6.347, 10.028], [1.326, 9.439, 7.117], [7.284, 5.963, 10.88], [9.993, 1.784, 9.607], [7.905, 9.722, 8.324], [10.107, 2.954, 10.752], [9.821, 8.393, 6.307], [8.56, 5.16, 11.547], [3.358, 4.916, 12.054], [4.308, 3.884, 6.237], [6.36, 4.287, 15.893], [4.937, 3.49, 10.49], [9.495, 9.501, 8.654], [7.973, 9.884, 5.113], [5.726, 4.216, 5.514], [7.394, 2.097, 5.381], [3.8, 10.243, 7.342], [3.981, 1.276, 13.015], [7.485, 3.846, 7.43], [7.433, 7.533, 11.05], [7.238, 3.66, 5.817], [0.405, 1.994, 6.597], [9.634, 4.726, 9.228], [9.604, 1.084, 12.531], [1.698, 5.361, 7.584], [9.976, 6.528, 16.516], [2.68, 9.256, 7.965], [2.48, 3.811, 9.816], [0.608, 0.758, 11.93], [2.276, 0.827, 15.027], [7.784, 0.582, 7.443], [1.443, 4.853, 6.053], [3.001, 4.612, 5.543], [5.244, 3.638, 13.323], [8.394, 4.509, 5.039], [8.338, 4.94, 8.288], [3.43, 1.327, 7.237], [1.965, 6.646, 8.523], [0.536, 7.417, 8.58], [6.733, 8.998, 11.026], [4.382, 4.26, 7.841], [7.239, 5.598, 9.289], [0.031, 8.687, 7.71], [7.431, 8.528, 7.285], [0.606, 0.805, 10.299], [2.862, 8.222, 14.005], [1.131, 9.82, 12.451], [0.649, 3.451, 5.96], [0.347, 5.81, 5.25], [6.844, 9.606, 9.507], [4.195, 2.248, 6.15], [9.213, 5.822, 5.565], [9.158, 5.789, 7.192], [4.909, 4.347, 11.912], [9.852, 1.128, 5.717], [1.525, 1.912, 12.65], [8.222, 0.902, 11.659], [8.248, 0.815, 5.889], [3.086, 7.684, 7.904], [8.273, 8.459, 5.87], [10.147, 2.132, 7.992], [2.675, 1.845, 13.778], [3.948, 3.435, 9.196], [3.798, 1.894, 8.71], [9.85, 4.525, 10.809], [10.456, 1.629, 17.19], [5.926, 5.561, 11.644], [9.158, 1.026, 21.696], [5.234, 9.862, 22.396], [2.986, 5.677, 15.274], [3.96, 2.72, 23.594], [5.433, 6.183, 22.084], [0.27, 6.622, 15.065], [9.498, 7.965, 21.178], [3.572, 0.925, 16.791], [5.541, 0.673, 17.582], [7.548, 9.627, 20.228], [10.466, 3.374, 14.71], [2.854, 7.745, 23.34], [0.401, 5.206, 17.096], [1.066, 4.396, 21.901], [5.327, 2.65, 22.054], [7.787, 0.983, 23.232], [0.396, 6.392, 21.884], [10.122, 7.738, 17.654], [5.088, 2.087, 15.488], [9.631, 1.567, 18.919], [2.613, 4.399, 23.203], [3.414, 9.7, 23.789], [8.849, 3.803, 21.398], [7.349, 6.609, 21.131], [10.495, 2.594, 22.161], [1.338, 8.979, 18.184], [6.033, 8.131, 22.885], [6.882, 5.97, 23.581], [3.82, 4.303, 21.558], [6.348, 4.368, 21.677], [10.056, 5.75, 20.052], [8.748, 9.504, 23.194], [1.159, 8.34, 22.431], [0.532, 4.386, 19.051], [0.476, 2.529, 20.051], [6.164, 0.483, 19.581], [7.95, 4.934, 19.885], [8.008, 7.604, 22.755], [3.27, 7.989, 17.826], [9.156, 2.653, 23.713], [1.69, 8.65, 16.215], [1.482, 2.729, 23.766], [1.584, 6.154, 23.645], [1.138, 0.737, 22.225], [4.903, 9.485, 20.053], [6.613, 5.987, 17.008], [8.525, 1.197, 10.053], [4.902, 6.173, 19.941], [10.245, 9.833, 21.632], [3.887, 7.773, 21.682], [1.785, 7.981, 19.863], [6.528, 2.56, 17.158], [6.171, 0.04, 23.971], [3.559, 7.684, 15.834], [10.203, 9.99, 19.422], [2.365, 0.2, 18.113], [6.541, 4.269, 18.503], [4.356, 4.276, 19.187], [9.743, 1.637, 15.351], [4.067, 2.946, 17.453], [7.92, 4.296, 23.079], [4.57, 5.513, 17.309], [6.451, 0.922, 21.667], [7.67, 6.599, 18.655], [7.648, 1.551, 18.681], [6.681, 2.735, 23.562], [9.312, 6.029, 23.091], [3.837, 0.924, 21.718], [4.038, 6.011, 23.603], [8.521, 8.379, 19.087], [2.713, 1.119, 23.364], [5.226, 2.431, 19.91], [5.836, 1.611, 13.684], [3.802, 7.833, 19.692], [7.806, 9.878, 11.87], [7.898, 1.961, 15.909], [2.548, 9.581, 9.533], [0.726, 5.103, 11.474], [3.069, 8.408, 11.57], [7.09, 1.911, 12.209], [8.453, 6.176, 16.203], [2.72, 3.294, 14.597], [7.566, 9.203, 17.546], [1.178, 4.815, 15.114], [4.123, 0.324, 10.547], [4.258, 9.709, 15.964], [10.147, 10.262, 14.966], [1.329, 9.423, 14.408], [9.117, 3.672, 18.68], [2.454, 4.635, 19.099], [5.712, 7.567, 15.977], [6.271, 9.573, 16.113], [4.334, 4.135, 15.67]]}, "structure_after_r2SCAN": {"cell_angstrom": [10.5, 10.5, 29.0], "elements": "O O O Si O O O Si Si Si O O O O Si O O O O O O O O O O Si Si O O O Si Si O Si O O Si O O O Si Si Si O Si O O Si O O O O O O O O Si O Si O O Si Si O Si O Si Si O Si O O O Hf O O Hf O O Hf O O O Hf O O Hf Hf Hf O O Hf Hf O O O Hf Hf O O O O O O O Hf O Hf Hf Hf O O O O O O O Hf O O Hf O O Hf O Hf O O O Hf Hf O Hf O O O O O O O O Hf Hf O Sn Sn O O O O Ag O O O O Sn Ag O O Sn O O O Sn Sn", "tags": "100111011010110110000010100110101110001000001010011100100010110000110111221221111112122221112211212222122111121212221111221121111111212112222121111111111111111111111", "positions_angstrom": [[5.683, 9.439, 11.756], [8.244, 7.063, 5.029], [1.873, 1.411, 6.848], [2.214, 4.992, 10.865], [7.296, 9.552, 14.328], [2.525, 6.322, 10.0], [1.326, 9.439, 7.117], [7.254, 5.881, 10.895], [10.101, 1.805, 9.597], [7.905, 9.722, 8.324], [10.295, 2.941, 10.762], [9.821, 8.393, 6.307], [8.527, 5.061, 11.538], [3.301, 4.828, 12.042], [4.308, 3.884, 6.237], [6.914, 3.565, 15.605], [4.928, 3.471, 10.47], [9.495, 9.501, 8.654], [7.973, 9.884, 5.113], [5.726, 4.216, 5.514], [7.394, 2.097, 5.381], [3.8, 10.243, 7.342], [4.268, 1.074, 12.65], [7.485, 3.846, 7.43], [7.381, 7.456, 11.133], [7.238, 3.66, 5.817], [0.405, 1.994, 6.597], [9.605, 4.658, 9.234], [9.939, 0.934, 12.511], [1.698, 5.361, 7.584], [10.329, 6.11, 16.08], [2.68, 9.256, 7.965], [2.455, 3.799, 9.786], [0.875, 0.495, 11.757], [2.73, 0.198, 14.681], [7.784, 0.582, 7.443], [1.443, 4.853, 6.053], [3.001, 4.612, 5.543], [5.294, 3.512, 13.214], [8.394, 4.509, 5.039], [8.338, 4.94, 8.288], [3.43, 1.327, 7.237], [1.965, 6.646, 8.523], [0.536, 7.417, 8.58], [7.036, 9.012, 11.08], [4.382, 4.26, 7.841], [7.244, 5.617, 9.286], [0.031, 8.687, 7.71], [7.431, 8.528, 7.285], [0.696, 0.743, 10.169], [3.263, 7.78, 13.588], [1.326, 9.519, 12.188], [0.649, 3.451, 5.96], [0.347, 5.81, 5.25], [6.903, 9.578, 9.56], [4.195, 2.248, 6.15], [9.213, 5.822, 5.565], [9.158, 5.789, 7.192], [4.866, 4.285, 11.91], [9.852, 1.128, 5.717], [1.827, 1.592, 12.499], [8.541, 0.802, 11.653], [8.248, 0.815, 5.889], [3.086, 7.684, 7.904], [8.273, 8.459, 5.87], [10.147, 2.132, 7.992], [2.998, 1.414, 13.59], [3.934, 3.43, 9.188], [3.798, 1.894, 8.71], [9.857, 4.483, 10.815], [11.096, 1.252, 16.791], [5.874, 5.525, 11.638], [9.63, 0.357, 21.29], [5.707, 9.194, 21.991], [3.371, 5.194, 14.908], [4.433, 2.051, 23.188], [5.906, 5.514, 21.678], [0.638, 6.21, 14.65], [10.028, 7.254, 20.796], [4.018, 0.346, 16.458], [5.972, 0.01, 17.27], [8.127, 8.827, 20.192], [10.772, 3.022, 14.379], [3.326, 7.077, 22.934], [0.756, 4.788, 16.692], [1.538, 3.727, 21.495], [5.8, 1.981, 21.648], [8.26, 0.314, 22.826], [0.869, 5.723, 21.478], [10.455, 7.284, 17.265], [5.526, 1.386, 15.071], [10.166, 0.947, 18.437], [3.086, 3.73, 22.797], [3.887, 9.032, 23.383], [9.328, 3.147, 21.003], [7.84, 5.967, 20.691], [10.968, 1.925, 21.755], [1.791, 8.37, 17.822], [6.506, 7.462, 22.48], [7.355, 5.302, 23.175], [4.293, 3.634, 21.152], [6.821, 3.7, 21.271], [10.555, 5.087, 19.634], [9.22, 8.835, 22.788], [1.632, 7.672, 22.025], [0.972, 3.756, 18.543], [0.904, 1.917, 19.636], [6.834, -0.374, 19.192], [8.41, 4.228, 19.486], [8.481, 6.936, 22.349], [3.768, 7.413, 17.439], [9.629, 1.984, 23.308], [2.134, 8.021, 15.854], [1.955, 2.06, 23.36], [2.057, 5.486, 23.239], [1.61, 0.068, 21.82], [5.426, 8.766, 19.697], [7.054, 5.271, 16.636], [8.636, 1.262, 10.074], [5.354, 5.49, 19.518], [10.718, 9.164, 21.226], [4.36, 7.104, 21.276], [2.236, 7.283, 19.443], [6.935, 1.9, 16.865], [6.644, -0.629, 23.566], [4.008, 7.11, 15.454], [10.67, 9.353, 19.046], [2.765, -0.41, 17.732], [6.937, 3.618, 18.186], [4.816, 3.53, 18.856], [10.162, 1.182, 14.973], [4.682, 2.28, 17.101], [8.392, 3.628, 22.673], [5.006, 4.866, 16.8], [6.924, 0.253, 21.261], [8.212, 5.859, 18.226], [8.161, 0.912, 18.39], [7.154, 2.067, 23.156], [9.785, 5.36, 22.685], [4.31, 0.255, 21.312], [4.511, 5.342, 23.197], [9.007, 7.579, 18.927], [3.186, 0.45, 22.959], [5.713, 1.73, 19.527], [6.098, 0.335, 13.413], [4.264, 7.16, 19.293], [8.329, 9.72, 11.682], [8.404, 1.221, 15.739], [2.582, 9.568, 9.527], [0.703, 5.173, 11.412], [3.312, 8.315, 11.262], [7.364, 1.586, 12.415], [8.804, 5.819, 15.724], [3.014, 2.698, 14.635], [7.681, 8.706, 17.781], [1.571, 4.397, 14.751], [4.239, 0.254, 10.388], [4.72, 9.154, 15.566], [10.586, 9.776, 14.737], [1.694, 8.881, 14.09], [9.546, 3.049, 18.241], [2.91, 3.88, 18.59], [6.152, 6.958, 15.773], [6.697, 8.884, 16.036], [4.821, 3.548, 15.243]]}, "run_times": ["melt and quench of 2 cells with the learned potential PET-MAD, 64 runs (165 atoms): 2,189 to 5,012 s each on 4 vCPUs (AMD EPYC, Intel Xeon).", "r²SCAN relaxation, 127 runs (165 atoms): 136 to 1,533 s each on 16 vCPUs (AMD EPYC, Intel Xeon).", "HSE06 single point, 4 runs (165 atoms): 758 to 1,166 s each on 16 vCPUs (Intel Xeon)."]}